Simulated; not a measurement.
{"formula": "K2Li2PuSe4", "space_group": "C2/m", "property": "magnetic ground state among collinear orders", "method": {"name": "r²SCAN+rVV10", "program": "dft", "known_error": "On compounds of Ce, Yb and the actinides in our tests, it told rightly whether a magnet has a net moment or is an antiferromagnet in 29 of 41, and gave moments to 30 of 43 that have no magnetic order."}, "notes": ["The moments are spins alone, and a site's is that within a sphere whose radius is about 0.4 of its atom's shortest bond.", "A label such as Se1 counts that element's sites, in the structure's order.", "A partly filled 5f shell has several states in r²SCAN, and a calculation can end in one that is up to 0.1 eV per atom above the lowest, with another gap and another ranking of the magnetic orders.", "The moments on plutonium are the spins alone, without the orbital moment, which opposes the spin and is usually as large or larger. The real moments on plutonium, and their order, may be quite different, or they may vanish. With five 5f electrons plutonium's real moment is about 1 μB at most, and with six it is zero, so a larger spin here doesn't mean a larger real moment.", "r²SCAN puts the filled 5f levels of plutonium too high and the empty ones too low, so the real gap may be much wider than r²SCAN's."], "caution": "Some of these results are doubtful; see the notes after them.", "values": {"magnetic_order": "antiferromagnetic", "kind_of_order_is_decided_in_this_method": true, "net_moment_μB_per_formula_unit": 0.0, "site_moments_μB": {"Pu": [4.21, -4.21], "Se1": [0.06, -0.06], "Se2": [0.08, -0.08]}, "list_of_orders": [{"order": "the ground state's order (spins opposed in none of the Pu–Pu pairs at 4.22 Å, all at 7.66 Å and none at 7.90 Å)", "energy_meV_per_magnetic_atom": -2.5}, {"order": "spins opposed in none of the Pu–Pu pairs at 4.22 Å, all at 7.66 Å and all at 7.90 Å", "energy_meV_per_magnetic_atom": -0.9}, {"order": "parallel spins", "energy_meV_per_magnetic_atom": 0}, {"order": "spins opposed in none of the Pu–Pu pairs at 4.22 Å, none at 7.66 Å and all at 7.90 Å", "energy_meV_per_magnetic_atom": 1.7}, {"order": "spins opposed in all of the Pu–Pu pairs at 4.22 Å, all at 7.66 Å and half at 7.90 Å", "energy_meV_per_magnetic_atom": 3.8}]}, "structure": {"cell": {"a": 15.225, "b": 4.224, "c": 7.664, "beta": 110.31}, "sites": [["K", "4i", 0.1374, 0, 0.5627], ["Li", "4i", 0.3179, 0, 0.0113], ["Pu", "2a", 0, 0, 0], ["Se", "4i", 0.1966, 0, 0.178], ["Se", "4i", 0.4844, 0, 0.2371]], "relaxed_in": "r²SCAN+rVV10", "starting_structure": "a calculated one from the Alexandria database"}, "ground_state": {"method": "r²SCAN+rVV10", "program": "dft", "energy_above_hull_meV_per_atom": null}, "notes_on_the_results": {"notes": ["By their coarse meshes of k-points, the list's energies can be several meV off.", "Spins are parallel out to 4.22 Å, and opposed in all of the Pu–Pu pairs at 7.66 Å and in none at 7.90 Å. The spins form alternating (001) layers, 7.2 Å apart.", "This is the lowest state found from seven collinear starts. The list's distances and energies, per Pu, are from rougher runs with fewer k-points, on the structure relaxed from parallel spins. With the full k-points, and relaxed only where that promised a gain, this state lies 2.5 meV per Pu below parallel spins. Relaxing this order promised next to no gain, so its structure is the one to which the parallel start relaxed. The list leaves out further states.", "The gap can differ in other magnetic orders that lie close in energy.", "The f electrons can settle in several states here, and a plain start needn't reach the lowest. So after a first relaxation and search of the magnetic orders, the DFT code searched for it, on coarse settings and with no symmetry imposed. The r²SCAN+rVV10 structure and order were then found again, starting from that search's orbitals. A lower state may still exist, as in a larger cell. The starts and orders that this record tells of are the second search's. Each search of the orbitals was also tried with a negligible U, of 10⁻⁶ eV, which can change where it ends. The crystal isn't compared with competing phases, since their orbitals weren't searched in that way. The ground state wasn't run with spin–orbit coupling."]}}